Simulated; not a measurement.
{"formula": "MgCdTe2", "space_group": "Pmc2_1", "property": "Seebeck coefficient against doping and temperature", "of": {"carriers": "electrons"}, "method": {"name": "Boltzmann equation at a constant relaxation time, on r²SCAN's bands with spin–orbit coupling and without rVV10", "program": "The DFT code and BoltzTraP2 26.3.1"}, "notes": ["BoltzTraP2 interpolated the bands from 111 k-points that symmetry leaves distinct, and misses further points near the edges by about 2 meV.", "Each mass is that of one parabolic band with as many electrons and the same conductivity or Seebeck coefficient.", "The values without an axis are for grains of all orientations side by side.", "While one sign of carrier conducts, the coefficient depends on how the relaxation time changes with energy, and not on its length. The second set of values has scattering in proportion to the density of states, which in doped crystals missed measurements by more, nearly always falling short, and sometimes had the wrong sign.", "Doping only moves the Fermi level in the static crystal's bands, which is crude at 10²¹ per cm³. Phonon drag and polarons are left out, and whether the crystal can be so doped or so heated isn't calculated.", "The remaining notes are on the crystal's structure and ground state.", "The gap in r²SCAN+rVV10 is typically 20 to 30% too narrow, by our tests.", "With spin–orbit coupling a gap in r²SCAN+rVV10 is usually too narrow, so it needn't be nearer the real one than the gap without."], "caution": "Some of these results are doubtful; see the notes after them.", "values": {"net_doping_per_cm3": [1e+18, 1e+19, 1e+20, 1e+21], "seebeck_coefficient_microvolt_per_K": {"300 K": [-263, -100, -26, null], "600 K": [-354, -171, -63, null], "900 K": [-416, -228, -109, null]}, "seebeck_coefficient_with_scattering_by_density_of_states_microvolt_per_K": {"300 K": [-213, -63, -2, null], "600 K": [-298, -119, -2, null], "900 K": [-349, -161, -15, null]}, "seebeck_coefficient_by_axis_microvolt_per_K": {"a": {"300 K": [-264, -101, -29, null], "600 K": [-356, -173, -72, null], "900 K": [-422, -234, -122, null]}, "b": {"300 K": [-262, -99, -26, null], "600 K": [-353, -170, -68, null], "900 K": [-417, -229, -121, null]}, "c": {"300 K": [-263, -99, -23, null], "600 K": [-352, -169, -48, null], "900 K": [-409, -219, -80, null]}}, "conductivity_over_relaxation_time_1e18_per_ohm_m_s": {"300 K": [0.16, 1.5, 11, null], "600 K": [0.15, 1.4, 11, null], "900 K": [0.14, 1.3, 9.9, null]}, "conductivity_over_relaxation_time_by_axis_1e18_per_ohm_m_s": {"a": {"300 K": [0.17, 1.6, 13, null], "600 K": [0.16, 1.6, 12, null], "900 K": [0.15, 1.5, 12, null]}, "b": {"300 K": [0.15, 1.4, 9.5, null], "600 K": [0.14, 1.3, 9.3, null], "900 K": [0.12, 1.2, 9.0, null]}, "c": {"300 K": [0.17, 1.6, 11, null], "600 K": [0.16, 1.5, 10, null], "900 K": [0.14, 1.3, 9.1, null]}}, "fermi_level_above_the_conduction_band_bottom_eV": {"300 K": [-0.01, 0.09, 0.38, null], "600 K": [-0.08, 0.07, 0.37, null], "900 K": [-0.18, 0.02, 0.33, null]}, "conductivity_mass_in_electron_masses": {"300 K": [0.17, 0.18, 0.26, null], "600 K": [0.19, 0.19, 0.26, null], "900 K": [0.2, 0.21, 0.28, null]}, "seebeck_mass_in_electron_masses": {"300 K": [0.16, 0.17, 0.19, null], "600 K": [0.17, 0.17, 0.23, null], "900 K": [0.18, 0.19, 0.29, null]}, "highest_power_factor_over_relaxation_time_1e10_W_per_m_K2_s": {"300 K": 1.6, "600 K": 9.5, "900 K": 24}, "doping_at_that_power_factor_per_cm3": {"300 K": 5e+18, "600 K": 2e+20, "900 K": 3e+20}, "seebeck_coefficient_at_that_power_factor_microvolt_per_K": {"300 K": -137, "600 K": -72, "900 K": -107}, "with_a_coefficient_of_at_least_100_microvolt_per_K": {"highest_power_factor_over_relaxation_time_1e10_W_per_m_K2_s": {"600 K": 4.4}, "doping_at_that_power_factor_per_cm3": {"600 K": 2e+19}, "seebeck_coefficient_at_that_power_factor_microvolt_per_K": {"600 K": -135}}, "gap_of_these_bands_eV": 1.86}, "structure": {"cell": {"a": 4.588, "b": 7.908, "c": 7.498}, "sites": [["Mg", "2a", 0, 0.1665, 0], ["Cd", "2b", 0.5, 0.3332, 0.4986], ["Te", "2a", 0, 0.1639, 0.6283], ["Te", "2b", 0.5, 0.3293, 0.1211]], "relaxed_in": "r²SCAN+rVV10", "starting_structure": "a calculated one from the Alexandria database"}, "ground_state": {"method": "r²SCAN+rVV10", "program": "dft", "energy_above_hull_meV_per_atom": 4, "magnetic_order": "none"}, "notes_on_the_results": {"notes": ["The bands have a gap of 1.86 eV, against a gap of 2.12 eV without spin–orbit coupling.", "Within 0.3 eV of their bottom, the conduction bands have minima at Γ (one valley).", "A null Seebeck coefficient at one doping is where the Fermi level would lie over 0.5 eV beyond the gap, which wasn't calculated.", "The highest power factor is sought among the dopings of 10¹⁷ to 10²¹ per cm³ that give the coefficient the carriers' own sign, and leave the Fermi level within 0.5 eV of the gap. At 600 and 900 K it is still rising at one of those limits. At 600 K its coefficient is under 100 μV/K in size, so the carriers' own conduction of heat would leave a poor thermoelectric."], "on_the_method": {"known_error": "In our only tests with gaps over 1 eV in r²SCAN, on three oxides and TiCoSb, whose gaps reach 2.2 eV, it fell short of all 14 measured coefficients, typically by a third."}}, "run_times": {"this_property": ["r²SCAN single point, 2 runs (8 atoms): 8 s (45 k-points) and 16 s (144 k-points) on 4 vCPUs (AMD EPYC).", "r²SCAN single point with band energies, 2 runs (8 atoms, 45 k-points): 9 s (bands at 4 k-points) and 16 s (bands at 48 k-points) on 4 vCPUs (AMD EPYC).", "r²SCAN+SOC single point with band energies, 4 runs (8 atoms, 45 k-points): from 12 s (bands at 9 k-points) to 26 s (bands at 60 k-points) on 16 vCPUs (AMD EPYC), summing to 81 s.", "BoltzTraP2, band interpolation and Boltzmann transport (8 atoms, 16 bands, 111 irreducible k-points): 12 s on 4 vCPUs (AMD EPYC).", "BoltzTraP2, band interpolation and search for valleys (8 atoms, 16 bands, 111 irreducible k-points): 8 s on 4 vCPUs (AMD EPYC).", "Together these used 26 vCPU-minutes."]}}